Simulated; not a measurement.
{"formula": "Ba3Bi2TeO9", "space_group": "P-3c1", "property": "relaxed structure and ground state", "method": {"name": "LAK", "program": "VASP 6.6.1", "in_general": "The crystal is relaxed with density functional theory in VASP, a plane-wave PAW code, using LAK, a meta-GGA functional, with spin. DFT starts from a learned potential's guess (PET-MAD or PET-OMat) where that lies near the starting structure, and from the starting structure too where the guess goes far. A few collinear magnetic orders are tried wherever a moment survives, and the relaxation keeps the starting symmetry unless such an order lowers it. All this is at 0 K, for perfectly ordered crystals, without zero-point energy, spin–orbit coupling, a Hubbard U or long-range dispersion forces. VASP gives the energies, forces and stresses, and our own optimiser moves the atoms and the cell, with the stress corrected for the finite cutoff.", "caveats": ["Spin–orbit coupling, which is left out, may narrow this gap. In our tests on 266 insulators with bismuth, pooled over methods from PBE and r²SCAN to hybrids and G₀W₀, it took 0.45 eV off the gap in the median, and up to 1.7."]}, "structure": {"cell": {"a": 6.275, "c": 14.978}, "sites": [["Ba", "2a", 0, 0, 0.25], ["Ba", "4d", "1/3", "2/3", 0.0796], ["Bi", "4d", "1/3", "2/3", 0.3315], ["Te", "2b", 0, 0, 0], ["O", "6f", 0.4442, 0, 0.25], ["O", "12g", 0.0706, 0.2819, 0.9255]], "relaxed_in": "LAK", "starting_structure": "a measured one from the Crystallography Open Database", "before_relaxation": {"space_group": "P-3c1", "cell": {"a": 6.183, "c": 14.864}, "sites": [["Ba", "2a", 0, 0, 0.25], ["Ba", "4d", "1/3", "2/3", 0.081], ["Bi", "4d", "1/3", "2/3", 0.3314], ["Te", "2b", 0, 0, 0], ["O", "6f", 0.4543, 0, 0.25], ["O", "12g", 0.0866, 0.2882, 0.926]]}}, "values": {"volume_Å3_per_atom": 17.03, "density_g_per_cm3": 7.16, "formation_energy_eV_per_atom": -2.111, "band_gap_eV": 2.86, "least_direct_gap_eV": 2.96, "magnetic_order": "none"}, "measured": ["Measured at an unlisted temperature: a = 6.183 Å and c = 14.864 Å (Park and Woodward, International Journal of Inorganic Materials 2, 153, 2000; COD 1521722). The relaxed volume is 3.8% larger. In the measured cell, the relaxed fractional coordinates put every atom within 0.09 Å of its measured place."], "notes_on_the_results": {"notes": ["Relaxed Ba₃Bi₂TeO₉: space group P-3c1, 30 atoms in the primitive cell, 17.03 Å³ per atom, 7.16 g/cm³", "Neighbours: Ba1 has 12 O (3 at 2.79, 6 at 3.07 and 3 at 3.49 Å) [distorted BaO₁₂ cuboctahedron]. Ba2 has 9 O (3 at 2.71 and 6 at 3.15 Å) [3 more O at 3.59 Å]. Bi has 6 O (3 at 2.21 and 3 at 2.56 Å). Te has 6 O at 1.95 Å [TeO₆ octahedron]. O1 has 2 Bi at 2.21 Å (162° apart) and 4 Ba (1 at 2.79, 2 at 3.15 and 1 at 3.49 Å). O2 has 1 Te at 1.95 Å, 1 Bi at 2.56 Å and 3 Ba (1 at 2.71, 1 at 3.07 and 1 at 3.15 Å). The shortest Ba–Bi distance is 3.72 Å and Ba–Te 3.74 Å.", "Formation energy: −2.111 eV per atom, from bcc Ba (space group Im-3m), rhombohedral Bi (space group R-3m), trigonal Te (space group P3_121) and O₂ molecules.", "Magnetism: no moments survive from a start with parallel spins.", "Band gap (LAK): 2.86 eV, indirect, from a point near k = (0.02, 0.25, 0.23) to Γ. The least direct gap is 2.96 eV, at Γ. Spin–orbit coupling, which is left out, may narrow this gap. In our tests on 266 insulators with bismuth, pooled over methods from PBE and r²SCAN to hybrids and G₀W₀, it took 0.45 eV off the gap in the median, and up to 1.7. Here k is in the reciprocal axes of the conventional cell."]}, "run_times": {"this_calculation": ["VASP, LAK single point (30 atoms, 9 k-points, spin-polarised, light settings): 11 min on 4 vCPUs (AMD EPYC).", "VASP, LAK single point (30 atoms, 50 k-points): 4.4 min on 16 vCPUs (AMD EPYC).", "The learned potential PET-OMat, finite-difference Hessian to precondition DFT's relaxation (30 atoms): 19 s on 4 vCPUs (AMD EPYC).", "VASP, LAK relaxation (30 atoms, 9 k-points, 4 steps): 8.2 min on 16 vCPUs (AMD EPYC).", "VASP, LAK single point with band energies (30 atoms, 36 k-points, bands at 87 k-points): 23 min on 16 vCPUs (AMD EPYC).", "Together these used 10 vCPU-hours."]}}